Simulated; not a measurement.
{"series": "Capture at the (-1/-2) level of C_O in α-Al₂O₃, alone and with a neighbouring defect", "what_changes": "the neighbour", "about": "These values are gathered from the members' own records, and the series may have further members that aren't given here. A pair of members is compared in the methods that have both. The methods disagree on it if two put it in opposite orders, each by more than any stated margin, and it's otherwise too close to tell if one is within that margin. Signs are counted likewise. A percentage is null where the mean size is within the margin. Agreement between methods doesn't show that they're right.", "quantities": [{"quantity": "the level above the valence band, in eV", "methods_and_checks": ["DFT, in supercells of 120 to 224 sites, with the screened hybrid HSE06, r²SCAN with 1/ε∞ of exact exchange (DD-r²SCAN), the middle-range hybrid HISS and plain r²SCAN. Each has its own band edges and its own curves, along the line between the two charges' minima. A small v is a vacancy. HSE06's levels passed their lab check, missing 55 measured ones, mostly in Si, Ge and GaN, by 0.13 eV on average (10% of the gap), while HISS's and r²SCAN's failed it. HSE06's differences within a host missed by 0.14 eV, nearly their own mean size, its only three in oxides were about 0.4 eV too shallow, and no gate oxide or silicon nitride was checked."], "members": [{"member": "C_O–C_O", "HSE06": 5.28, "DD-r²SCAN": 6.44, "HISS": 5.99, "r²SCAN": 4.52}, {"member": "C_O–N_O", "note": "Its own record has further notes.", "HSE06": 5.02, "DD-r²SCAN": 5.91, "HISS": 5.58, "r²SCAN": 4.1}, {"member": "C_O–Mg_Al", "note": "Its own record has further notes.", "HSE06": 4.68, "DD-r²SCAN": 5.84, "HISS": 5.39, "r²SCAN": 3.94}, {"member": "C_O–Si_Al", "note": "-2 is never the stable charge.", "HSE06": 7.91, "DD-r²SCAN": 8.88, "HISS": 8.57, "r²SCAN": 7.04}, {"member": "C_O–Ca_Al", "note": "Its own record has further notes.", "HSE06": 4.69, "DD-r²SCAN": 5.86, "HISS": 5.4, "r²SCAN": 3.95}, {"member": "C_O–Ga_Al", "HSE06": 5.24, "DD-r²SCAN": 6.48, "HISS": 6.0, "r²SCAN": 4.54}, {"member": "C_O–Ge_Al", "note": "-2 is never the stable charge.", "HSE06": 7.04, "DD-r²SCAN": 8.11, "HISS": 7.73, "r²SCAN": 6.19}], "agreement": {"margin": 0.03, "all methods": {"on_each_member's_sign": {"agree": 7, "disagree": 0}, "on_each_pair's_order": {"agree": 19, "disagree": 1, "too_close_to_tell": 1}}, "DD-r²SCAN against HSE06": {"on_each_member's_sign": {"agree": 7, "disagree": 0}, "on_each_pair's_order": {"agree": 19, "disagree": 1, "too_close_to_tell": 1}, "mean_difference": 1.09, "mean_absolute_difference_as_percent_of_the_mean_size": 19.2, "mean_absolute_difference_in_changes_between_members_as_percent_of_their_mean_size": 10.5}, "HISS against HSE06": {"on_each_member's_sign": {"agree": 7, "disagree": 0}, "on_each_pair's_order": {"agree": 19, "disagree": 0, "too_close_to_tell": 2}, "mean_difference": 0.686, "mean_absolute_difference_as_percent_of_the_mean_size": 12.0, "mean_absolute_difference_in_changes_between_members_as_percent_of_their_mean_size": 4.9}, "r²SCAN against HSE06": {"on_each_member's_sign": {"agree": 7, "disagree": 0}, "on_each_pair's_order": {"agree": 19, "disagree": 0, "too_close_to_tell": 2}, "mean_difference": -0.797, "mean_absolute_difference_as_percent_of_the_mean_size": 14.0, "mean_absolute_difference_in_changes_between_members_as_percent_of_their_mean_size": 7.0}}}, {"quantity": "the mean of the two charges' relaxation energies, in eV", "methods_and_checks": ["DFT, in supercells of 120 to 224 sites, with the screened hybrid HSE06, r²SCAN with 1/ε∞ of exact exchange (DD-r²SCAN), the middle-range hybrid HISS and plain r²SCAN. Each has its own band edges and its own curves, along the line between the two charges' minima. A small v is a vacancy. These missed their lab check: 20 in HSE06, mostly in GaN, were too large by 0.17 eV on average (53% of their mean), as an offset and not a factor, though changes within a host were good to 28%."], "members": [{"member": "C_O–C_O", "HSE06": 1.44, "DD-r²SCAN": 1.52, "HISS": 1.52, "r²SCAN": 1.44}, {"member": "C_O–N_O", "note": "Its own record has further notes.", "HSE06": 2.9, "DD-r²SCAN": 3.09, "HISS": 3.2, "r²SCAN": 2.65}, {"member": "C_O–Mg_Al", "note": "Its own record has further notes.", "HSE06": 1.39, "DD-r²SCAN": 1.47, "HISS": 1.49}, {"member": "C_O–Si_Al", "note": "-2 is never the stable charge. HSE06's, DD-r²SCAN's, HISS's and r²SCAN's rest on an extended curve.", "HSE06": 2.26, "DD-r²SCAN": 2.48, "HISS": 2.48, "r²SCAN": 2.13}, {"member": "C_O–Ca_Al", "note": "Its own record has further notes.", "HSE06": 1.37, "DD-r²SCAN": 1.45, "HISS": 1.46, "r²SCAN": 1.33}, {"member": "C_O–Ga_Al", "HSE06": 1.3, "HISS": 1.37, "r²SCAN": 1.28}, {"member": "C_O–Ge_Al", "note": "-2 is never the stable charge. HSE06's and r²SCAN's rest on an extended curve.", "HSE06": 1.93, "DD-r²SCAN": 2.16, "HISS": 2.14, "r²SCAN": 1.84}]}, {"quantity": "the classical barrier to capturing an electron, in eV, where the level is in the gap and the curves give one under 2.5", "methods_and_checks": ["DFT, in supercells of 120 to 224 sites, with the screened hybrid HSE06, r²SCAN with 1/ε∞ of exact exchange (DD-r²SCAN), the middle-range hybrid HISS and plain r²SCAN. Each has its own band edges and its own curves, along the line between the two charges' minima. A small v is a vacancy. These missed their lab check: half of 16 in HSE06 were 0.12 to 2.3 eV where the measured activation energy is under 0.09, so a high one doesn't show that the real capture is slow."], "members": [{"member": "C_O–C_O"}, {"member": "C_O–N_O", "note": "Its own record has further notes. HSE06's rests on an extended curve.", "HSE06": 0.05, "DD-r²SCAN": 0.0, "HISS": 0.03, "r²SCAN": 0.02}, {"member": "C_O–Mg_Al", "note": "Its own record has further notes."}, {"member": "C_O–Si_Al", "note": "-2 is never the stable charge. HSE06's rests on an extended curve."}, {"member": "C_O–Ca_Al", "note": "Its own record has further notes.", "HSE06": 0.75, "DD-r²SCAN": 1.39, "HISS": 1.13, "r²SCAN": 0.63}, {"member": "C_O–Ga_Al"}, {"member": "C_O–Ge_Al", "note": "-2 is never the stable charge.", "DD-r²SCAN": 0.01, "HISS": 0.04}]}, {"quantity": "the classical barrier to capturing a hole, in eV, where the level is in the gap and the curves give one under 2.5", "methods_and_checks": ["DFT, in supercells of 120 to 224 sites, with the screened hybrid HSE06, r²SCAN with 1/ε∞ of exact exchange (DD-r²SCAN), the middle-range hybrid HISS and plain r²SCAN. Each has its own band edges and its own curves, along the line between the two charges' minima. A small v is a vacancy. These missed their lab check: half of 16 in HSE06 were 0.12 to 2.3 eV where the measured activation energy is under 0.09, so a high one doesn't show that the real capture is slow."], "members": [{"member": "C_O–C_O", "note": "HSE06's is over 2.5."}, {"member": "C_O–N_O", "note": "Its own record has further notes. HSE06's is over 2.5."}, {"member": "C_O–Mg_Al", "note": "Its own record has further notes. HSE06's and r²SCAN's rest on an extended curve."}, {"member": "C_O–Si_Al", "note": "-2 is never the stable charge. HSE06's is over 2.5."}, {"member": "C_O–Ca_Al", "note": "Its own record has further notes. HSE06's and r²SCAN's rest on an extended curve.", "HSE06": 2.46, "r²SCAN": 1.64}, {"member": "C_O–Ga_Al", "note": "HSE06's is over 2.5."}, {"member": "C_O–Ge_Al", "note": "-2 is never the stable charge. HSE06's is over 2.5."}]}]}